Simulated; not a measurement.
{"formula": "ScPtGa2", "space_group": "Cmcm", "property": "surface energy and work function", "of": {"face": "(0 0 1)", "termination": "Ga, with ScPt at 1.32 Å beneath it as cut"}, "method": {"name": "r²SCAN on a slab", "program": "dft", "known_error": "In our r²SCAN tests, work functions were 0.2 eV too low on average and up to 0.7 (37 faces of 16 crystals), and five elements' mean surface energies within 21% of measurement; compounds' are untested."}, "notes": ["The surface stress is rough: in our test on one face of a metal, it went from 0.8 to 1.9 N/m with the mesh and the thickness.", "The cut breaks 19.4 Sc–Ga (2.91 Å), 9.7 Pt–Ga (2.55 Å), 4.8 Ga–Ga (2.59 Å) and 4.8 Sc–Sc (3.66 Å) bonds per nm², for the two new faces together.", "The slab is bare and stoichiometric. A learned potential (PET-OMat) chose its cut and starting positions, from which r²SCAN relaxed it. A reconstruction may have been missed, and no other thickness was tried.", "The values leave out spin–orbit coupling."], "structure": {"cell": {"a": 4.227, "b": 9.757, "c": 6.54}, "sites": [["Sc", "4c", 0, 0.0839, 0.25], ["Pt", "4c", 0, 0.7972, 0.25], ["Ga", "8f", 0, 0.3714, 0.0489]], "relaxed_in": "r²SCAN", "starting_structure": "a calculated one from the Alexandria database", "slab": {"atoms": 16, "thickness_A": 13.1, "surface_cell": {"a": 4.23, "b": 5.32, "gamma": 66.6}}}, "values": {"surface_energy_J_per_m2": 1.61, "work_function_eV": 4.3, "tensile_surface_stress_averaged_over_directions_N_per_m": 2.2, "outer_atoms_move_out_from_slab_middle_A": {"Ga": -0.06}}, "ground_state": {"method": "r²SCAN", "program": "dft", "energy_above_hull_meV_per_atom": 0, "magnetic_order": "none"}, "run_times": {"this_property": ["The learned potential PET-OMat, first guess at the structure, which DFT may not use (8 atoms): 8 s on 4 vCPUs (AMD EPYC).", "The learned potential PET-OMat, screening and relaxations of candidate slabs, 4 runs (at most 112 atoms): from 41 s (1 face) to 3.2 min (13 faces) on 16 vCPUs (AMD EPYC), summing to 5.4 min.", "r²SCAN relaxation in a fixed cell, 4 runs (cell with vacuum): from 19 s (16 atoms, 81 k-points, 5 steps) to 29 s (24 atoms, 45 k-points, 6 steps) on 16 vCPUs, summing to 95 s.", "r²SCAN single point, 7 runs: from 11 s (8 atoms, 1,690 k-points) to 27 s (24 atoms, 117 k-points, cell with vacuum) on 16 vCPUs, summing to 2.2 min.", "Together these used 2.5 vCPU-hours.", "These runs were for 4 cuts of its faces together."]}}